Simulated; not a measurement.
{"formula": "NpCd11", "space_group": "Pm-3m", "property": "orbital make-up of the electronic states", "method": {"name": "r²SCAN, with Löwdin's projections of the states", "program": "our DFT code", "known_error": "In our tests on 61 crystals, our DFT code and VASP agreed within 0.05 eV on a centre and 1 point on a share nine times in ten, but another choice of orbitals often changes a share by 10 to 60% of itself, and typically moves a centre by 0.1 eV, or by 0.3 for an early metal's d and 0.7 for a metal's p."}, "notes": ["Our DFT code projects the states on free atoms' orbitals, made orthogonal by Löwdin's method, and our own script averages over energy, so counts and shares are approximate.", "A shell's centre is the mean energy of the middle 80% of its filled states, over all its element's atoms, and its marks are the means around their 10% and 90% points. Its count includes its share of the bonds, so a formally empty shell has one too.", "In our tests against measurement (in arXiv:1505.05245 and arXiv:2007.11150), r²SCAN put the d states of Zn and Cd 1.6 to 3.2 eV too high.", "Energies are from the Fermi level, and states are counted down to −12 eV, or −17 for Np 6d and Cd 4d. A shell may have gaps between its marks, so its centre is a mean and needn't be a level. Weight in a distant band can pull a mark far out, and the centre too.", "In reality the 5f states of Np are much changed by spin–orbit coupling and by correlation, which are left out, so their figures are only a rough guide.", "Densities of states are of both spins, and are converged to about 5%, except beside narrow peaks and in dips. Those at the Fermi level are averaged over about 0.1 eV, so beside a steep edge they take in its tail.", "The d shell of Np is wide enough to take in part of the neighbours' states, so its weight in the filled states and at the Fermi level can be too high.", "The remaining notes are on the crystal's structure and ground state.", "A partly filled 5f shell has several states in r²SCAN, and a calculation can end in one that is up to 0.1 eV per atom above the lowest, with another gap and another ranking of the magnetic orders. In our tests, r²SCAN's volumes for metals with moments on uranium, plutonium or americium ran from 6% too small to 15% too large.", "The ground state's moments on neptunium are the spins alone, without the orbital moments that spin–orbit coupling brings. The real moments on neptunium, and their order, may be quite different, and in many such metals they vanish.", "Spin–orbit coupling, which is left out, splits the 5f bands of neptunium, and DFT can miss strong correlation in them, so the real states at the Fermi level may be quite different.", "r²SCAN can give a metal moments that are too large, or that the real one lacks, and can choose the wrong order."], "caution": "Some of these results are doubtful; see the notes after them.", "structure": {"cell": {"a": 9.325}, "sites": [["Np", "3c", 0, 0.5, 0.5], ["Cd", "1a", 0, 0, 0], ["Cd", "8g", 0.3432, 0.3432, 0.3432], ["Cd", "12i", 0, 0.2345, 0.2345], ["Cd", "12j", 0.5, 0.1554, 0.1554]], "relaxed_in": "r²SCAN", "starting_structure": "a calculated one from the Materials Project"}, "values": {"filled_shells": {"Np 6d": {"electrons_per_atom": 3.2, "centre_eV": -1.99, "lower_mark_eV": -6.0, "upper_mark_eV": -0.4}, "Np 5f": {"electrons_per_atom": 4.2, "centre_eV": -1.34, "lower_mark_eV": -1.8, "upper_mark_eV": -0.9}, "Cd 4d": {"electrons_per_atom": 10.0, "centre_eV": -9.31, "lower_mark_eV": -10.0, "upper_mark_eV": -8.6}}, "states_at_the_fermi_level_per_eV_per_atom": 0.28, "mean_states_per_eV_per_atom_in_ranges_from_the_fermi_level": {"−1.5 to 0 eV": 0.55, "−0.3 to 0 eV": 0.32, "0 to 0.3 eV": 0.25, "0 to 1.5 eV": 0.47}, "shares_at_the_fermi_level_percent": {"Np 6d": 20, "Np 5f": 10, "Cd 4d": 1, "the rest": 69}, "states_at_the_fermi_level_per_eV_per_atom_of_its_element": {"Np 6d": 0.66, "Np 5f": 0.34, "Cd 4d": 0.004}}, "ground_state": {"method": "r²SCAN", "program": "our DFT code", "energy_above_hull_meV_per_atom": 0, "magnetic_order": "antiferromagnetic"}, "notes_on_the_results": {"notes": ["Within 1.5 eV of the Fermi level the density of states, per eV and atom and averaged over about 0.1 eV, is highest (0.95) at −1.15 eV. It stays above half of that from −1.83 to −0.88 eV, which reaches beyond those 1.5 eV. Within 1.5 eV of the Fermi level it is lowest (0.25) at +0.20 eV.", "The rest of the states lies in shells that aren't named, such as most elements' outer s, or in no orbital, as between the atoms. At the Fermi level it is so large that the named shells are a poor description. Most metals' empty p shells aren't projected on, so their neighbours' counts and shares take in part of that weight."]}, "run_times": {"this_property": ["Our DFT code, r²SCAN single point with density of states (72 atoms, 36 k-points, 175-point k-mesh for the density of states, spin-polarised): 72 min on 16 vCPUs (Intel Xeon)."]}}